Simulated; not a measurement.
{"formula": "TaZn2", "space_group": "P6_3/mmc", "property": "barrier to an atom's migration", "of": {"atom": "Zn", "mechanism": "vacancy", "path": "the easiest that leads in all three directions"}, "method": {"name": "r²SCAN in a supercell, on paths from nudged elastic bands in the learned potential PET-MAD", "program": "The DFT code, with UPET 0.3.1 and ASE 3.30 for the paths", "known_error": "For vacancies in eight pure metals in our tests, plain r²SCAN missed measured barriers by 0.12 eV on average."}, "notes": ["The barrier is the least energy, above the lowest form of one isolated vacancy, at which the hops that were found join into one network in three directions. The energy to make the vacancy, its binding to other defects, and zero-point motion are left out.", "The supercell has 96 atoms and repeats every 10.0 Å, with the crystal's lattice held. The vacancy is neutral, since the crystal is a metal.", "The potential's own figures and the size corrections come from structures that the learned potential PET-MAD relaxed and DFT didn't. The potential was trained on r²SCAN.", "Each energy has its own size correction, for the strain between the defect and its periodic copies, which the potential finds in a cell of 288 atoms.", "An element's sites are numbered in the order in which the structure lists them.", "The search follows a limited number of forms and hops, and can miss a lower path.", "Fixed settings of the search for hops, unless a run says otherwise: BFGS relaxes the defect's forms to 0.015 eV/Å or for 150 steps, whichever comes first. Each hop is first relaxed halfway along, in up to 5 of the roomiest ways past the atoms in between. Only hops that may bear on a barrier, and a few more, get a band, by one of those ways. Another way gets one only if its middle lies below that band's top, so a lower way can be missed. A band starts with 5 to 9 images between its ends, and has springs of 1 eV/Å² and the improved tangent. FIRE moves it to 0.3 eV/Å or for 25 steps, and then, with its top image climbing and looser limits for the others, to 0.04 eV/Å or for 80 steps. A band that passes a resting place is split there. A top image that hasn't settled is then moved on its own, by BFGS. A hop is given up if its ends relax to other places, if over 0.12 eV/Å is left on its top image, or if an atom jumps over 2.2 Å between images. In a larger cell BFGS relaxes each form and saddle to 0.01 eV/Å or for 110 steps, with a saddle kept from moving along its unstable mode, or along its band if none is found. It counts as lost there if its fastest atom's distance to one of its 4 nearest neighbours changes by over 0.3 Å. Any band still running 120 minutes into the search is stopped, and so is any relaxation at 180 minutes.", "Fixed settings of the denser bands in PET-MAD: up to 12 hops that still have no saddle, and may decide the easiest path or the barrier that was asked for, get such bands from two starts, and keep the lower. Those have 7 to 35 images between their ends, whatever number the run has set, and springs of 5 eV/Å². FIRE moves them whole for up to 250 steps, and only then do their top images climb, by BFGS. They are given up 220 minutes into the search, and in this potential the search's other two limits on time are 180 minutes longer than usual.", "Fixed settings of DFT's correction of a hop: it takes up to 10 quasi-Newton steps, which start from the potential's force constants and move no atom over 0.2 Å. They end once the next is predicted to change the energy by under 0.02 eV, or 0.06 after the last that is allowed, and that change is added. A saddle whose first forces reach 0.15 eV/Å (rms) is also tested by a step off it, if any step is left.", "The values leave out spin–orbit coupling."], "caution": "Some of these results are doubtful; see the notes after them.", "values": {"barrier_in_all_three_directions_eV": 0.75, "hops_calculated_in_DFT": [{"between": "Zn2 and Zn2", "length_Å": 2.42, "direction": "along a", "saddle_above_the_lowest_form_eV": 0.53}, {"between": "Zn2 and Zn1", "length_Å": 2.5, "saddle_above_the_lowest_form_eV": 0.75}], "neighbours_of_the_moving_atom": {"at_the_limiting_saddle": "2 Zn at 2.41 Å and 3 Ta at 2.58 to 2.69 Å", "nearest_other_atom_there": "Zn at 2.95 Å", "nearest_Zn_there_had_they_not_moved": "2.40 Å", "nearest_Zn_when_it_is_on_its_lattice_site": "6 at 2.50 Å"}, "size_correction_in_the_barrier_eV": 0.0, "by_the_learned_potential_alone": {"barrier_in_all_three_directions_eV": 0.77, "energies_along_the_limiting_hop_without_size_correction_eV": [0.0, 0.28, 0.57, 0.77, 0.64, 0.38, 0.23], "limiting_hop_bows_by_Å": 0.2}}, "structure": {"cell": {"a": 5.01, "c": 8.03}, "sites": [["Ta", "4f", "1/3", "2/3", 0.0679], ["Zn", "2a", 0, 0, 0], ["Zn", "6h", 0.8276, 0.6552, 0.25]], "relaxed_in": "r²SCAN", "starting_structure": "a calculated one from the Materials Project"}, "ground_state": {"method": "r²SCAN", "program": "dft", "energy_above_hull_meV_per_atom": 0, "magnetic_order": "none"}, "notes_on_the_results": {"notes": ["As the potential relaxes it, without DFT, the vacancy is lowest at Zn2. It is 0.24 eV higher at Zn1.", "For the vacancy, DFT's energy is that of a structure which the potential relaxed and DFT didn't, since DFT's forces on it were already small. Only hops between Zn's own sites were tried, though in an alloy a path through another element's may be lower.", "On the potential's vacancy and saddle, r²SCAN found forces of 0.05 eV/Å (rms). Relaxing the saddle in r²SCAN moved atoms by up to 0.04 Å. That took 1 step for the saddle.", "Of 3 candidate hops, the potential has a finished band for each. With no correction for the cell's size, it has the limiting hop's top at 0.77 eV. The lowest hop that this calculation left to the potential is one from Zn2 to Zn2, of 2.59 Å along a, with its top at 1.18 eV.", "The easiest path takes 0.75 eV, by a calculation that rests partly on structures which only the potential relaxed.", "In the supercell the potential has 0.77 eV for the saddle that limits its own easiest path, and on the same structures, with no atom moved, a second potential, PET-OMat, has 0.78 eV."]}, "run_times": {"this_property": ["The learned potential PET-MAD, relaxations and nudged elastic bands for a vacancy's hops, then single points of the smaller cell in PET-OMat (95 atoms, at least 3 paths, minima and saddles relaxed again with 287 atoms): 5.9 min on 16 vCPUs (AMD EPYC).", "The learned potential PET-MAD, finite-difference Hessian to precondition DFT's steps, 3 runs (95 atoms): 1.8 to 1.9 min each on 4 vCPUs (AMD EPYC), summing to 5.6 min.", "r²SCAN single point, 5 runs (95 atoms, 48 k-points): 1.8 to 3.1 min each on 16 vCPUs (AMD EPYC), summing to 12 min.", "Together these used 5.2 vCPU-hours."]}}